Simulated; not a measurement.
{"formula": "RbNiThS3", "space_group": "Cmcm", "property": "relaxed structure and formation energy", "method": {"name": "r²SCAN+rVV10", "program": "our DFT code"}, "notes": ["A learned potential took the relaxation's first steps, and DFT finished it. No distortion of lower symmetry was looked for, except any that an order of spins or orbitals brings, so the crystal may be unstable against one.", "The values with spin–orbit coupling rest on a further run, with no atom moved and the spins started along c. All the others leave it out. In our tests on ThN and ThTe, the coupling raised the formation energy by 0.01 eV per atom in our DFT code, but by 0.06 and 0.03 in VASP.", "The hull is built from a list of measured and predicted phases of these elements, in the same method. Most of those were relaxed by a learned potential and then loosely by DFT, which in a few left the potential's cell as it was.", "In our tests the cohesive energies of 22 transition metals missed by 0.4 eV per atom on average, and a compound carries its elements' errors in proportion.", "In our tests the cohesive energies of Th to Cm missed by up to 1 eV per atom.", "A label such as S1 counts that element's sites, in the structure's order.", "Our list of phases has no other structure of this formula, so none was compared.", "Thorium has no stable isotope, so this crystal is radioactive.", "Its gap is called direct or indirect in the zone of the magnetic cell, which is twice as large as the crystal's primitive cell and folds its bands.", "r²SCAN's large moments can open a gap in a chalcogenide or pnictide of Fe, Co or Ni that is really a metal, as FeSe is, though a real gap may also be over twice as wide.", "r²SCAN+rVV10 can choose the wrong magnetic order, or give one to a crystal that really has none."], "structure": {"cell": {"a": 4.088, "b": 13.955, "c": 10.697}, "sites": [["Rb", "4c", 0, 0.2606, 0.25], ["Ni", "4c", 0, 0.5356, 0.25], ["Th", "4a", 0, 0, 0], ["S", "4c", 0, 0.9509, 0.25], ["S", "8f", 0, 0.3751, 0.5684]], "relaxed_in": "r²SCAN+rVV10", "before_relaxation": {"source": "a calculated one from the Open Quantum Materials Database", "space_group": "Cmcm", "cell": {"a": 4.045, "b": 14.649, "c": 10.663}, "sites": [["Rb", "4c", 0, 0.2586, 0.25], ["Ni", "4c", 0, 0.5302, 0.25], ["Th", "4a", 0, 0, 0], ["S", "4c", 0, 0.9471, 0.25], ["S", "8f", 0, 0.3804, 0.5717]]}}, "values": {"formation_energy_eV_per_atom": -1.622, "energy_above_hull_meV_per_atom": 30, "cohesive_energy_eV_per_atom": 5.18, "band_gap_eV": 0.76, "gap_is_direct": true, "least_direct_gap_eV": 0.76, "density_g_per_cm3": 5.14, "volume_Å3_per_atom": 25.42, "magnetic_order": "antiferromagnetic", "kind_of_order_is_decided_in_this_method": true, "net_moment_μB_per_formula_unit": 0.0, "formation_energy_with_spin_orbit_eV_per_atom": -1.621, "band_gap_with_spin_orbit_eV": 0.73, "dimensions_of_bonding": 3, "is_polar": false, "nearest_neighbours_Å": {"Ni–S": 2.31, "Th–S": 2.76, "Rb–S": 3.35}, "neighbours": {"Rb": "8 S (2 at 3.35, 4 at 3.40 and 2 at 3.76 Å) and 3 Ni (2 at 3.75 and 1 at 3.84 Å) [1 more S at 4.32 Å]", "Ni": "4 S (2 at 2.31 and 2 at 2.36 Å) [NiS₄ tetrahedron, angles 106 to 120°]", "Th": "6 S (2 at 2.76 and 4 at 2.78 Å) [ThS₆ octahedron, angles 84 to 96°]", "S1": "2 Ni at 2.36 Å (120° apart), 2 Th at 2.76 Å and 2 Rb at 3.35 Å", "S2": "1 Ni at 2.31 Å, 2 Th at 2.78 Å and 3 Rb (2 at 3.40 and 1 at 3.76 Å)"}, "shortest_distances_of_other_pairs_Å": {"Ni–Th": 3.4}, "lowest_mixture_of_other_formulas": [{"formula": "Rb2ThS3", "space_group": "C2/m", "share_of_atoms": 0.5, "formation_energy_eV_per_atom": -1.954, "structure_is_from": "Alexandria"}, {"formula": "ThS2", "space_group": "Pnma", "share_of_atoms": 0.25, "formation_energy_eV_per_atom": -2.329, "structure_is_from": "the Materials Project"}, {"formula": "Ni3S2", "space_group": "R32", "share_of_atoms": 0.208, "formation_energy_eV_per_atom": -0.445, "structure_is_from": "the Materials Project"}, {"formula": "Ni", "share_of_atoms": 0.042}], "energy_above_that_mixture_meV_per_atom": 30}, "notes_on_the_results": {"notes": ["Through its 4 S, Ni shares edges with 4 Th, and corners with 2 Ni (Ni–S–Ni 120°). Through its 6 S, Th shares edges with 4 Ni and 2 Th, and corners with 2 Th (Th–S–Th 151°). That count leaves out Rb.", "The formation energy is relative to bcc Rb, ferromagnetic fcc Ni, fcc Th and orthorhombic S₈."], "on_the_method": {"known_error": "On compounds with a large volume per atom in our tests, it missed measured formation enthalpies by 0.06 eV per atom and volumes by 1.7% on average. Its competing phases and elements may have used any of our builds. Put on one zero, their energies agreed within 0.13 meV per atom in nine of ten, but about one magnetic run in fifty ended in another state."}}, "run_times": {"relaxation_and_ground_state": ["The learned potential PET-OMat, first guess at the structure, which DFT may not use (12 atoms): 8 s on 4 vCPUs (AMD EPYC).", "Our DFT code, r²SCAN+rVV10 single point, 4 runs (12 atoms): from 17 s (80 k-points, light settings) to 41 s (80 k-points, spin-polarised, light settings) on 4 vCPUs (Intel Xeon), summing to 1.9 min.", "Our DFT code, r²SCAN+rVV10 single point, 11 runs (spin-polarised): from 5 s (12 atoms, 96 k-points, light settings) to 50 s (24 atoms, 48 k-points, light settings) on 16 vCPUs, summing to 4.4 min.", "Our DFT code, r²SCAN+rVV10 relaxation, 2 runs (spin-polarised): 23 s (24 atoms, 32 k-points, 5 steps) and 24 s (12 atoms, 81 k-points, 6 steps) on 16 vCPUs.", "Our DFT code, r²SCAN+rVV10 single point with band energies, 3 runs (24 atoms, spin-polarised): from 30 s (20 k-points, bands at 15 k-points) to 3.1 min (72 k-points, bands at 109 k-points) on 16 vCPUs, summing to 4.2 min.", "Our DFT code, r²SCAN+rVV10+SOC single point with band energies (24 atoms, 20 k-points, bands at 15 k-points): 2.1 min on 16 vCPUs (Intel Xeon).", "Together these used 3.2 vCPU-hours."]}}